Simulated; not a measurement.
{"formula": "FeAl2S4", "space_group": "I-42m", "property": "orbital make-up of the electronic states", "method": {"name": "r²SCAN, with Löwdin's projections of the states", "program": "our DFT code", "known_error": "In our tests on 61 crystals, our DFT code and VASP agreed within 0.05 eV on a centre and 1 point on a share nine times in ten, but another choice of orbitals often changes a share by 10 to 60% of itself, and typically moves a centre by 0.1 eV, or by 0.3 for an early metal's d and 0.7 for a metal's p."}, "notes": ["Our DFT code projects the states on free atoms' orbitals, made orthogonal by Löwdin's method, and our own script averages over energy, so counts and shares are approximate.", "A shell's centre is the mean energy of the middle 80% of its filled states, over all its element's atoms, and its marks are the means around their 10% and 90% points. Its count includes its share of the bonds, so a formally empty shell has one too.", "Energies are from the valence-band top, and states are counted down to −12 eV, or −17 for Al 3p and S 3p. A shell may have gaps between its marks, so its centre is a mean and needn't be a level. Weight in a distant band can pull a mark far out, and the centre too.", "The shares of the highest filled and the lowest empty state are means over any states that are degenerate with them. Those within 0.3 eV can differ, since a flatter band nearby can outweigh that state.", "The rest of the states lies in shells that aren't named, such as most elements' outer s, or in no orbital, as between the atoms. Most metals' empty p shells aren't projected on, so their neighbours' counts and shares take in part of that weight.", "The remaining notes are on the crystal's structure and ground state.", "r²SCAN can choose the wrong magnetic order, or give one to a crystal that really has none."], "caution": "The crystal's structure or ground state is in some doubt; see the notes after the results.", "values": {"filled_shells": {"Fe 3d": {"electrons_per_atom": 6.4, "centre_eV": -2.93, "lower_mark_eV": -4.9, "upper_mark_eV": -0.3}, "Al 3p": {"electrons_per_atom": 1.6, "centre_eV": null, "lower_mark_eV": null, "upper_mark_eV": -2.9}, "S 3p": {"electrons_per_atom": 4.8, "centre_eV": -3.56, "lower_mark_eV": -5.9, "upper_mark_eV": -1.6}}, "shares_within_0.3_eV_of_the_valence_band_top_percent": {"Fe 3d": 89, "S 3p": 4, "Al 3p": 3, "the rest": 4}, "shares_within_0.3_eV_of_the_conduction_band_bottom_percent": {"Fe 3d": 83, "S 3p": 7, "Al 3p": 3, "the rest": 6}, "shares_of_the_highest_filled_state_percent": {"Fe 3d": 88, "S 3p": 5, "Al 3p": 3, "the rest": 3}, "shares_of_the_lowest_empty_state_percent": {"Fe 3d": 81, "S 3p": 6, "Al 3p": 2, "the rest": 11}}, "structure": {"cell": {"a": 5.166, "c": 10.981}, "sites": [["Fe", "2a", 0, 0, 0], ["Al", "4d", 0, 0.5, 0.25], ["S", "8i", 0.245, 0.245, 0.3726]], "relaxed_in": "r²SCAN", "starting_structure": "a calculated one from the Alexandria database"}, "ground_state": {"method": "r²SCAN", "program": "our DFT code", "energy_above_hull_meV_per_atom": 0, "magnetic_order": "antiferromagnetic"}, "notes_on_the_results": {"notes": ["Part of Al 3p lies far down, among the s bands, which pull its lower mark down to −13.7 eV, and can pull its centre too, which comes out at −7.36 eV, so neither is given as a value.", "The remaining notes are on the crystal's structure and ground state.", "Without a U, the gap in r²SCAN of a compound with moments on an open d shell can be several times too narrow."]}, "run_times": {"this_property": ["Our DFT code, r²SCAN single point with density of states (14 atoms, 6×6×6 k-mesh, 12×12×12 k-mesh for the density of states, spin-polarised): 1.9 min on 16 vCPUs (AMD EPYC)."]}}